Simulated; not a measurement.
{"material": "amorphous In₈₈Ge₁₂ oxide", "family": "amorphous oxide semiconductors", "design": {"base": "In", "second": "Ge", "second_percent": 12, "third": null, "third_percent": 0, "fourth": null, "fourth_percent": 0}, "nominal_atomic_percent": {"Ge": 4.69, "In": 34.38, "O": 60.94}, "method": "One cell of this glass, which learned potentials quenched from the melt and DFT then relaxed. One cell's values scatter about the glass's. Springs kept the hot anions from pairing. So fast a quench leaves more disorder than a real glass has, and the composition may really crystallise or unmix. VASP then calculated the cells in r²SCAN+rVV10 at one k-point, without spin. A cell counts as relaxed if no force is over 0.15 eV/Å. A learned potential proposes how the ions follow a strain or a field, and directions in which it slides are pinned. That can leave one cell's modulus a fifth too high. The moduli are Voigt's averages, an upper bound. Neighbours are counted within 1.32 times the cation's usual distance to its three nearest anions, and their means are over the cations. The mean bond length averages each kind of bond's median. The formation energy is from the elements' crystals and molecules, whose runs had their own cutoff and k-meshes, with no correction. The electrons' responses are plain r²SCAN's. ε∞ is from our DFT code, by perturbation theory on a 3×3×3 mesh, with the cells as VASP had relaxed them. The ions' part of κ is VASP's, with Born charges from a finite field at one k-point. The spectrum is VASP's, of independent electrons on a 3×3×3 mesh, with the empty bands raised by HSE06's shift. Tauc's line is fitted where α is 30,000 to 200,000 per cm, and no gap is given where it ends well below the cells' lowest transitions. The index is at 633 nm, from our DFT code's ε∞, with that spectrum's dispersion.", "check_against_measurements": {"summary": "Against measurements on dense films and bulk glasses of oxides and oxynitrides, this method's mean error, and its root-mean-square error in a change, were: density 1% low and 5% (45 cases); Young's modulus 18% low and 21% (29 cases); index 1% high and 3% (34 cases); dielectric constant κ 3% low and 37% (76 cases); Tauc gap 13% low and 23% (31 cases, and 1 with no value). Over amorphous materials of all sorts, they were 1% high and 2% for 50 bond lengths, and 1% high and 13% for 53 coordination numbers. No formation energy or thermal conductivity was compared. Those cases had ε∞ from VASP's finite field at one k-point, so the index and κ with our DFT code's ε∞ haven't been compared with measurements.", "properties": {"density": {"bar": "met", "least_change_taken_as_resolved": "12%"}, "Young's modulus": {"bar": "missed, with an error in a change of 21% (23% among films), against a bar of 11% and 64% for predicting no change", "least_change_taken_as_resolved": "26%"}, "refractive index": {"bar": "missed, with an error in a change of 4.1% among films, against a bar of 3.5% and 19% for predicting no change", "least_change_taken_as_resolved": "7%"}, "dielectric constant κ": {"bar": "missed, with an error in a change of 37% (45% among films), against a bar of 15% and 90% for predicting no change", "least_change_taken_as_resolved": "57%"}, "mean bond length": {"bar": "missed, with an error in a change of 2.7% among films, against a bar of 2% and 22% for predicting no change", "least_change_taken_as_resolved": "4%"}, "mean coordination number": {"bar": "missed, with an error in a change of 13% (15% among films), against a bar of 10% and 69% for predicting no change", "least_change_taken_as_resolved": "17%"}}}, "atoms_in_the_cell": {"Ge": 4, "In": 34, "O": 59}, "density_g_per_cm3": 6.38, "youngs_modulus_gpa": 101.614, "mean_coordination": 5.421, "mean_bond_length_angstrom": 2.127, "formation_energy_ev_per_atom": -1.776, "static_dielectric_constant": 13.906, "refractive_index": 2.114, "bulk_modulus_gpa": 97.024, "shear_modulus_gpa": 38.332, "electronic_dielectric_constant": 4.203, "hse06_gap_between_levels_at_gamma_ev": 2.198, "failures": [], "structure_from_the_learned_potential": {"cubic_cell_side_angstrom": 11.033, "positions_angstrom": {"Ge": [[8.183, 8.404, 7.686], [8.174, 4.735, 4.57], [3.829, 6.017, 1.085], [1.083, 0.254, 5.69]], "In": [[3.148, 5.476, 8.908], [8.372, 7.281, 1.93], [0.33, 3.96, 8.158], [2.191, 8.718, 3.572], [7.55, 0.048, 0.424], [3.301, 1.759, 7.73], [5.008, 9.38, 1.892], [8.145, 4.6, 0.102], [5.511, 6.641, 3.765], [8.478, 2.037, 9.048], [5.162, 3.796, 6.082], [2.392, 9.119, 7.805], [2.108, 0.365, 1.742], [2.354, 6.409, 5.816], [0.477, 0.568, 9.183], [10.421, 7.523, 5.234], [0.141, 7.223, 8.773], [7.389, 1.48, 3.208], [2.06, 8.399, 0.145], [7.527, 9.248, 4.505], [6.114, 7.616, 10.029], [0.344, 5.519, 0.705], [10.471, 2.212, 1.15], [10.256, 10.194, 2.954], [2.301, 3.046, 0.019], [4.453, 0.688, 4.565], [4.972, 3.21, 2.095], [9.153, 1.696, 5.794], [8.4, 4.999, 7.569], [5.364, 7.379, 6.87], [6.126, 0.058, 7.275], [4.657, 11.03, 10.179], [5.494, 3.233, 9.809], [10.119, 9.362, 10.656]], "O": [[0.24, 0.899, 2.584], [4.409, 5.649, 5.479], [1.924, 4.99, 7.205], [8.639, 0.082, 4.203], [11.03, 7.435, 10.888], [5.044, 1.764, 6.531], [8.564, 3.031, 4.211], [2.165, 6.535, 1.218], [8.53, 1.54, 1.499], [0.089, 1.619, 5.532], [9.464, 5.502, 1.524], [5.546, 2.473, 3.965], [4.022, 10.664, 8.194], [6.68, 8.312, 2.714], [6.599, 9.165, 8.012], [10.078, 5.53, 8.631], [7.453, 6.824, 7.945], [5.997, 10.524, 5.245], [9.525, 0.323, 9.944], [3.476, 8.173, 6.309], [8.909, 8.817, 6.168], [9.439, 8.555, 8.867], [9.614, 3.197, 10.476], [0.997, 9.674, 9.781], [1.408, 4.657, 9.923], [1.193, 6.987, 4.223], [7.337, 3.955, 9.124], [7.999, 0.911, 7.296], [9.4, 8.3, 3.559], [4.334, 3.816, 8.067], [6.111, 9.588, 10.864], [3.986, 7.881, 3.054], [9.535, 3.118, 7.432], [3.94, 4.696, 10.881], [6.519, 1.132, 9.742], [1.103, 1.285, 0.022], [6.572, 7.548, 5.301], [1.083, 9.363, 1.853], [2.288, 7.476, 9.196], [3.342, 2.122, 1.636], [9.408, 5.612, 5.478], [4.545, 7.47, 0.447], [3.408, 10.074, 0.506], [0.719, 9.9, 4.645], [7.507, 6.63, 0.093], [8.916, 9.55, 1.238], [6.096, 0.246, 2.042], [2.722, 0.902, 5.728], [7.097, 4.454, 5.988], [6.419, 3.462, 0.674], [1.383, 2.196, 8.323], [0.865, 3.705, 1.464], [3.422, 10.533, 3.224], [0.74, 7.686, 6.857], [3.814, 1.917, 9.885], [7.327, 5.538, 3.284], [4.88, 6.644, 8.69], [1.001, 10.605, 7.326], [4.502, 5.21, 2.487]]}}, "structure_relaxed_by_dft": {"cubic_cell_side_angstrom": 11.017, "positions_angstrom": {"Ge": [[8.172, 8.397, 7.689], [8.167, 4.733, 4.555], [3.829, 6.013, 1.092], [1.087, 0.274, 5.665]], "In": [[3.146, 5.469, 8.898], [8.359, 7.274, 1.924], [0.326, 3.955, 8.148], [2.198, 8.702, 3.577], [7.548, 0.049, 0.405], [3.296, 1.756, 7.719], [5.006, 9.37, 1.886], [8.142, 4.599, 0.093], [5.508, 6.632, 3.755], [8.467, 2.035, 9.029], [5.148, 3.791, 6.06], [2.372, 9.102, 7.786], [2.105, 0.358, 1.744], [2.339, 6.385, 5.799], [0.467, 0.569, 9.167], [10.405, 7.527, 5.232], [0.134, 7.202, 8.778], [7.384, 1.489, 3.197], [2.074, 8.384, 0.146], [7.513, 9.237, 4.504], [6.114, 7.618, 9.998], [0.344, 5.508, 0.717], [10.459, 2.212, 1.161], [10.233, 10.182, 2.951], [2.296, 3.04, 0.023], [4.461, 0.686, 4.554], [4.971, 3.195, 2.085], [9.142, 1.692, 5.782], [8.379, 4.995, 7.551], [5.343, 7.369, 6.85], [6.121, 0.06, 7.284], [4.644, 11.013, 10.166], [5.486, 3.23, 9.794], [10.124, 9.348, 10.666]], "O": [[0.242, 0.895, 2.588], [4.395, 5.645, 5.468], [1.921, 4.969, 7.193], [8.619, 0.088, 4.205], [11.014, 7.425, 10.892], [5.057, 1.758, 6.532], [8.563, 3.028, 4.192], [2.159, 6.517, 1.222], [8.532, 1.519, 1.498], [0.092, 1.642, 5.487], [9.451, 5.494, 1.528], [5.541, 2.479, 3.967], [4.004, 10.643, 8.184], [6.668, 8.306, 2.709], [6.581, 9.154, 8.023], [10.05, 5.517, 8.627], [7.439, 6.813, 7.94], [5.974, 10.483, 5.259], [9.499, 0.315, 9.936], [3.456, 8.171, 6.275], [8.898, 8.816, 6.169], [9.421, 8.54, 8.883], [9.607, 3.188, 10.462], [1.007, 9.661, 9.76], [1.401, 4.656, 9.913], [1.183, 6.977, 4.211], [7.328, 3.948, 9.106], [8.003, 0.889, 7.287], [9.381, 8.29, 3.558], [4.33, 3.812, 8.052], [6.105, 9.58, 10.853], [3.977, 7.851, 3.02], [9.525, 3.109, 7.416], [3.94, 4.68, 10.873], [6.504, 1.129, 9.711], [1.096, 1.279, 0.022], [6.572, 7.527, 5.294], [1.079, 9.345, 1.848], [2.287, 7.462, 9.184], [3.337, 2.109, 1.642], [9.396, 5.613, 5.476], [4.529, 7.464, 0.419], [3.404, 10.064, 0.51], [0.719, 9.884, 4.641], [7.482, 6.615, 0.096], [8.89, 9.527, 1.241], [6.082, 0.265, 2.029], [2.727, 0.936, 5.708], [7.084, 4.442, 5.971], [6.424, 3.454, 0.671], [1.381, 2.196, 8.318], [0.869, 3.696, 1.484], [3.419, 10.509, 3.23], [0.733, 7.67, 6.857], [3.805, 1.912, 9.873], [7.317, 5.536, 3.266], [4.867, 6.641, 8.672], [0.999, 10.611, 7.308], [4.514, 5.196, 2.486]]}}, "run_times": ["melt and quench on the learned potential PET-MAD-S 1.6, 3 runs (100 atoms): 2,485 to 2,764 s each on 16 vCPUs (Intel Xeon).", "r²SCAN response to a field in our DFT code, 4 runs (97 to 100 atoms): 27 to 32 s each on one H100."]}